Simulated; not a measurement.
{"formula": "Mn2CrO4", "space_group": "P-1", "property": "relaxed structure and formation energy", "method": {"name": "r²SCAN+U (U = 1.7 eV on Mn and 1 eV on Cr)", "program": "dft", "known_error": "On oxides and halides with a U in our tests, it missed measured formation enthalpies by 0.03 eV per atom and volumes by 1% on average. Its competing phases and elements may have used any of our builds. Put on one zero, their energies agreed within 0.13 meV per atom in nine of ten, but about one magnetic run in fifty ended in another state."}, "notes": ["A learned potential took the relaxation's first steps, and DFT finished it. No distortion of lower symmetry was looked for, except any that an order of spins or orbitals brings, so the crystal may be unstable against one.", "The hull is built from a list of measured and predicted phases of these elements, in the same method. Most of those were relaxed by a learned potential and then loosely by DFT, which in a few left the potential's cell as it was.", "The energies of the metals with a U, and of O₂, F₂ and Cl₂, each have a shift that is fitted to measured formation enthalpies.", "A label such as Mn1 counts that element's sites, in the structure's order.", "The formation energy is relative to Mn's fitted energy, Cr's fitted energy and O₂'s fitted energy.", "The relaxed crystal is itself among the listed phases, one from the Materials Project.", "In our tests on oxides, the gap in r²SCAN with a U missed measured ones by 0.5 eV on average, and was about as often too wide as too narrow.", "r²SCAN+U can choose the wrong magnetic order, or give one to a crystal that really has none."], "caution": "Some of these results are doubtful; see the notes after them.", "values": {"formation_energy_eV_per_atom": -2.187, "energy_above_hull_meV_per_atom": 12, "band_gap_eV": 1.0, "gap_is_direct": true, "least_direct_gap_eV": 1.0, "density_g_per_cm3": 4.89, "volume_Å3_per_atom": 10.96, "magnetic_order": "ferrimagnetic", "kind_of_order_is_decided_in_this_method": true, "net_moment_μB_per_formula_unit": 0.0, "dimensions_of_bonding": 3, "is_polar": false, "nearest_neighbours_Å": {"Mn–O": 1.9, "Cr–O": 1.97}, "neighbours": {"Mn1": "6 O (2 at 1.95, 2 at 1.97 and 2 at 2.22 Å) [MnO₆ octahedron, uneven bonds, angles 80 to 100°]", "Mn2 and Mn4": "6 O at 1.90 to 2.21 Å [MnO₆ octahedron, uneven bonds, angles 81 to 104°]", "Mn3 and Mn5": "4 O at 2.02 to 2.06 Å [MnO₄ tetrahedron, angles 104 to 112°]", "Cr1, Cr2, Cr3 and Cr4": "6 O at 1.97 to 2.02 Å [CrO₆ octahedron, angles 82 to 98°]", "O1, O4 and O7": "3 Mn at 1.90 to 2.22 Å and 1 Cr at 2.00 to 2.01 Å", "O2, O5, O6 and O8": "2 Mn at 1.97 to 2.15 Å and 2 Cr at 1.97 to 2.02 Å", "O3": "3 Mn (1 at 1.93, 1 at 2.02 and 1 at 2.21 Å) and 1 Cr at 2.00 Å"}, "shortest_distances_of_other_pairs_Å": {"Mn–Cr": 2.93, "Cr–Cr": 2.96, "Mn–Mn": 3.04}, "lowest_mixture_of_other_formulas": [{"formula": "Mn3O4", "space_group": "I4_1/amd", "share_of_atoms": 0.5, "formation_energy_eV_per_atom": -2.061}, {"formula": "MnCr2O4", "space_group": "Fd-3m", "share_of_atoms": 0.5, "formation_energy_eV_per_atom": -2.337, "structure_is_from": "the Materials Project"}], "energy_above_that_mixture_meV_per_atom": 12}, "measured": ["Measured on CrMn2O4 (spinel): saturation moment per atom 0.154 μB."], "structure": {"cell": {"a": 5.924, "b": 5.931, "c": 10.344, "alpha": 76.05, "beta": 75.25, "gamma": 61.91}, "sites": [["Mn", "1a", 0, 0, 0], ["Mn", "1b", 0, 0, 0.5], ["Mn", "2i", 0.0625, 0.567, 0.3097], ["Mn", "2i", 0.2686, 0.7326, 0.7498], ["Mn", "2i", 0.4235, 0.9455, 0.1903], ["Cr", "1c", 0, 0.5, 0], ["Cr", "1e", 0.5, 0.5, 0], ["Cr", "1f", 0.5, 0, 0.5], ["Cr", "1h", 0.5, 0.5, 0.5], ["O", "2i", 0.0775, 0.1573, 0.1183], ["O", "2i", 0.1341, 0.6492, 0.102], ["O", "2i", 0.1463, 0.0996, 0.6103], ["O", "2i", 0.1634, 0.6228, 0.6267], ["O", "2i", 0.354, 0.3842, 0.8919], ["O", "2i", 0.361, 0.8572, 0.3974], ["O", "2i", 0.3861, 0.8307, 0.8725], ["O", "2i", 0.4022, 0.3447, 0.3847]], "relaxed_in": "r²SCAN+U (U = 1.7 eV on Mn and 1 eV on Cr)", "before_relaxation": {"source": "a calculated one from the Materials Project", "space_group": "P-1", "cell": {"a": 5.938, "b": 5.964, "c": 10.365, "alpha": 75.45, "beta": 74.33, "gamma": 61.36}, "sites": [["Mn", "1a", 0, 0, 0], ["Mn", "1b", 0, 0, 0.5], ["Mn", "2i", 0.065, 0.5643, 0.3101], ["Mn", "2i", 0.2637, 0.7365, 0.75], ["Mn", "2i", 0.4243, 0.9464, 0.1895], ["Cr", "1c", 0, 0.5, 0], ["Cr", "1e", 0.5, 0.5, 0], ["Cr", "1f", 0.5, 0, 0.5], ["Cr", "1h", 0.5, 0.5, 0.5], ["O", "2i", 0.0778, 0.1563, 0.1197], ["O", "2i", 0.1315, 0.6482, 0.1024], ["O", "2i", 0.1402, 0.107, 0.6082], ["O", "2i", 0.16, 0.6221, 0.6279], ["O", "2i", 0.358, 0.3798, 0.8934], ["O", "2i", 0.3641, 0.8585, 0.3968], ["O", "2i", 0.3873, 0.8297, 0.8714], ["O", "2i", 0.4067, 0.3456, 0.3836]]}}, "notes_on_the_results": {"notes": ["Through their 6 O, Mn1, Mn2 and Mn4 each share edges with 2 Mn and 4 Cr, and corners with 6 Mn (Mn–O–Mn 115 to 124°). Through their 4 O, Mn3 and Mn5 each share corners with 6 Mn (Mn–O–Mn 115 to 124°) and 6 Cr. Through its 6 O, each Cr shares edges with 4 Mn and 2 Cr, and corners with 6 Mn.", "Another structure of this formula, one from the Materials Project in space group C2/c, lies 5 meV per atom below the crystal, which counts as a tie, and has nearly the same volume.", "Its opposed Mn and Cr moments are equal, as in an antiferromagnet, and it counts as ferrimagnetic only because no symmetry relates their sites.", "Occupations of the d shells' natural orbitals, out of 1 for each spin, with U = 1 eV on Cr and 1.7 eV on Mn: Mn1, majority 1.00 × 2, 0.99, 0.98, 0.48 and minority 0.24, 0.16, 0.08, 0.07, 0.05; Mn2, majority 1.00 × 2, 0.99, 0.98, 0.49 and minority 0.24, 0.15, 0.07 × 2, 0.05; Mn3, majority 1.00, 0.99, 0.98 × 3 and minority 0.08, 0.07 × 2, 0.04, 0.03; Mn4, majority 1.00 × 2, 0.99 × 2, 0.48 and minority 0.24, 0.15, 0.08 × 2, 0.05. Other sites are left out.", "The electrons with a U may settle in several states, and this is the lowest that a search found in this cell.", "The band gap is direct, at the zone-boundary point k = (0.5, 0.5, 0). Both edges of the gap belong to the spin of the negative moments. Here k is in the reciprocal axes of the conventional cell."]}, "run_times": {"relaxation_and_ground_state": ["The learned potential PET-OMat, first guess at the structure, which DFT may not use (28 atoms): 10 s on 4 vCPUs (AMD EPYC).", "r²SCAN+U single point, 100 runs (spin-polarised): from 7 s (28 atoms, 18 k-points, light settings) to 53 s (56 atoms, 40 k-points, light settings) on 16 vCPUs (AMD EPYC), summing to 42 min.", "r²SCAN+U search for the lowest filling of the orbitals, 2 runs (28 atoms, 12 k-points, spin-polarised, light settings): 29 s to 2.5 min each on 4 vCPUs (AMD EPYC).", "r²SCAN+U relaxation, 4 runs (28 atoms, spin-polarised): from 37 s (140 k-points, 2 steps) to 74 s (75 k-points, 9 steps) on 16 vCPUs (AMD EPYC), summing to 3.7 min.", "r²SCAN+U single point with band energies, 3 runs (28 atoms, 140 k-points, spin-polarised): from 37 s (bands at 15 k-points) to 72 s (bands at 147 k-points) on 16 vCPUs (AMD EPYC), summing to 2.6 min.", "Together these used 13 vCPU-hours."]}}